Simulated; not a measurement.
{"material": "amorphous SiO₂/largely crystalline HfO₂ with an oxide layer of 50% Ag and 50% Y, at 10.9×10¹⁴ cations/cm²", "family": "thinner and thicker dipole layers between amorphous silica and largely crystalline hafnia", "design": {"dopant": "Ag", "codopant": "Y", "share": 50, "cations": 12}, "added_cations_1e14_per_cm2": {"Ag": 5.44, "Y": 5.44}, "method": "Learned potentials made this structure. NEP89 quenched the two films, and PET-MAD relaxed them, and then, with every mass set to 25 u, melted the middle of the stack at 5000 K, held it at 3200 K for 4.5 ps, cooled it to 1400 K in 9 ps and then to 100 K, and relaxed it. r²SCAN at 500 eV (PAW, Γ point, dipole correction) then relaxed it for up to 12 steps, towards 0.12 eV/Å. Atoms tagged 0 stayed where the potentials put them, and those tagged 2 moved as one body. The undoped stacks' and crystalline oxides' values were calculated beforehand in the DFT code, with the same PAW files. A threshold shift is the vacuum step of a blank, which is the same stack with a layer of HfO₂, less this stack's. The blank's layer has as many cations as this one. What HSE06 adds to the blank is taken from a blank with eight. No cell was tested for whether bonds still join the silica to the hafnia.", "check_against_measurements": "At this dose the method failed its check. With La, Al and Y, mean shifts from the blank were 0.37 V off, where predicting no shift gives 0.29, though the three came out in the measured order. From the stack with no layer, which wasn't the check's zero, they were 0.20 V off. The measured values were interpolated or scaled from other doses, and the other elements and quantities are unchecked at this one. No measured shift was compared for Ag. Measured with Y alone, in other stacks: −0.14 V for 0.1 nm of its oxide, and −0.22 V for 0.7 nm (Zheng et al., IEEE Transactions on Electron Devices, 2022).", "limits": "There is no silicon channel, gate metal or fixed charge, and the layer was put at the interface by hand. The potentials have no explicit long-range electrostatics. PET-MAD's energies favour large dipoles more than r²SCAN's do, so it probably exaggerates differences between layers. The slab's free faces can set its gap. The melt's height is fixed by an assumed volume for each oxide, which the added thickness mostly repeats.", "note": "This is one small glass. Its step scatters from glass to glass by 0.6 to 1.2 V, depending on the layer, so only the mean of many is a prediction. A state's shares are as the DFT code divides it among the atoms, and another division would give other shares.", "zero_of_the_shifts": "The blank only adds HfO₂ to HfO₂, which should shift nothing, yet its vacuum step lies 0.41 ± 0.05 V from that of the stack with no layer, for an unknown cause. So the zero of these shifts is unsure by about that much, and those from the blank were mostly more negative than the measured ones.", "threshold_shift_of_all_cells_V": {"mean": -1.019, "standard_error": 0.088, "cells": 117, "mean_from_the_stack_with_no_layer": -0.579}, "r2SCAN": {"vacuum_step_hafnia_less_silica_eV": -0.716, "slab_gap_eV": 2.57, "highest_filled_state_shares": {"O": 0.41, "Si": 0.01, "Hf": 0.03, "Y": 0.0, "Ag": 0.55}, "lowest_empty_state_shares": {"O": 0.43, "Si": 0.02, "Hf": 0.03, "Y": 0.06, "Ag": 0.46}, "threshold_shift_V": -0.742, "largest_force_left_eV_per_angstrom": 0.082, "dopants": {"Ag": {"effective_coordination_number": 2.36, "oxygen_bond_angstrom": 2.233, "share_of_its_oxygens_on_Si": 0.38, "share_of_its_oxygens_on_Hf": 0.38}, "Y": {"effective_coordination_number": 4.91, "oxygen_bond_angstrom": 2.23, "share_of_its_oxygens_on_Si": 0.19, "share_of_its_oxygens_on_Hf": 0.62}}, "Si_O_Si_bridges": 45, "oxygens_on_one_Si": 6, "O_O_bonds": 0}, "structure_from_the_learned_potentials": {"cell_angstrom": [10.5, 10.5, 30.0], "elements": "O O O O O O O O O Si O O Si Si O Si Si Si O O O O O O O Si O O O O O Si O O O O O O O O O O Si Si Si O Si O O O Si O O O Si Si O O Si Si Si O Si O Si Si O O Si O Si Si O Hf O O O O O O O Hf Hf O O O Hf Hf O Hf O O O Hf Hf O Hf O O O Hf O O O O O O Hf O O O O Hf O O Hf O Hf Hf O O O O Hf O Hf O O O O O Hf O Hf Hf O Hf Hf O Hf O Hf O O O O Y Ag O O Ag O O O Ag Y Y Y Y O O Y O Ag Ag Ag O O", "tags": "100100010010101110101101110110001101111000110010000000101110111110110000222121121221112121122211111112121211212221111122122112111222221221222122111111111111111111111111", "positions_angstrom": [[3.651, 2.746, 9.901], [7.977, 2.748, 6.854], [0.426, 9.484, 7.436], [2.642, 9.659, 12.674], [2.584, 2.646, 5.726], [4.185, 0.449, 6.187], [9.515, 9.741, 5.249], [1.473, 5.542, 9.776], [2.039, 4.202, 7.753], [7.746, 1.691, 8.049], [1.638, 8.577, 10.47], [6.371, 1.012, 7.592], [2.344, 1.83, 9.424], [0.568, 9.525, 5.81], [5.928, 1.481, 11.622], [5.439, 5.591, 9.54], [1.109, 4.234, 10.69], [9.56, 9.828, 8.224], [6.664, 9.79, 10.207], [1.297, 8.131, 5.312], [8.4, 6.001, 10.199], [4.199, 9.064, 10.547], [8.597, 4.931, 5.612], [10.146, 7.251, 11.51], [7.564, 1.806, 9.686], [3.873, 3.691, 11.235], [0.085, 3.268, 6.224], [8.338, 5.914, 12.855], [5.806, 5.921, 13.89], [8.351, 9.051, 7.468], [9.152, 0.88, 8.054], [5.559, 10.349, 6.845], [4.39, 3.089, 12.659], [10.239, 4.579, 11.484], [2.138, 6.81, 7.488], [2.409, 0.558, 10.415], [9.694, 9.304, 9.752], [6.068, 1.869, 14.326], [2.388, 4.186, 11.7], [9.245, 4.48, 8.196], [2.243, 1.184, 7.879], [7.773, 6.522, 7.563], [9.278, 5.911, 11.549], [1.189, 9.603, 13.495], [9.147, 3.828, 6.688], [1.614, 5.299, 5.43], [5.903, 2.507, 12.863], [8.038, 7.598, 5.227], [1.598, 0.23, 5.477], [6.657, 4.666, 8.823], [1.607, 3.85, 6.234], [4.051, 5.562, 8.746], [10.165, 6.702, 6.592], [6.602, 9.758, 5.706], [7.174, 0.716, 10.88], [1.216, 6.734, 6.153], [0.087, 9.634, 12.277], [7.813, 4.803, 15.235], [5.501, 8.82, 9.603], [2.69, 1.112, 6.309], [7.207, 5.122, 13.747], [0.864, 0.342, 14.457], [0.091, 8.691, 10.956], [5.834, 7.192, 9.685], [2.767, 9.606, 11.03], [8.066, 5.465, 8.744], [4.997, 4.836, 10.919], [8.21, 0.409, 12.066], [8.619, 6.443, 6.191], [5.19, 9.317, 8.077], [2.451, 5.576, 8.501], [8.099, 9.102, 5.856], [5.601, 3.96, 22.956], [4.132, 7.461, 24.343], [2.836, 2.214, 24.718], [4.159, 5.893, 20.607], [5.278, 9.21, 24.769], [7.226, 3.921, 19.009], [2.21, 3.986, 15.686], [8.131, 3.962, 22.766], [4.308, 1.91, 20.5], [6.718, 5.71, 23.247], [1.467, 2.214, 23.243], [1.794, 2.209, 21.075], [9.529, 5.662, 20.766], [1.82, 4.023, 19.145], [1.468, 9.212, 23.241], [0.496, 5.721, 19.41], [0.029, 2.21, 24.77], [3.169, 0.303, 20.729], [7.029, 5.748, 21.066], [2.837, 9.215, 24.716], [2.835, 5.716, 24.717], [4.131, 0.46, 24.346], [8.396, 3.967, 20.648], [4.566, 3.917, 19.095], [3.196, 3.973, 20.575], [7.002, 0.569, 19.155], [9.522, 2.251, 20.677], [0.998, 2.079, 17.39], [1.349, 7.499, 16.162], [2.881, 7.462, 22.759], [9.775, 7.401, 18.938], [5.276, 5.71, 24.769], [1.656, 9.164, 21.111], [8.086, 5.713, 24.722], [7.01, 2.29, 21.117], [5.899, 2.347, 19.278], [0.351, 3.963, 22.957], [7.106, 9.207, 21.174], [0.352, 7.463, 22.956], [0.03, 9.212, 24.769], [9.382, 7.462, 24.349], [1.93, 0.359, 19.154], [9.854, 0.409, 18.9], [0.504, 3.829, 16.548], [4.994, 9.273, 16.643], [0.478, 9.152, 19.296], [4.13, 3.96, 24.347], [8.132, 0.462, 22.764], [6.075, 5.983, 17.038], [8.088, 2.214, 24.724], [8.133, 7.461, 22.764], [0.601, 2.172, 19.379], [1.682, 5.704, 21.111], [6.719, 2.212, 23.249], [9.953, 4.035, 18.59], [9.538, 9.199, 20.735], [9.696, 2.738, 15.526], [2.881, 0.462, 22.76], [5.603, 0.462, 22.957], [9.384, 0.461, 24.347], [0.353, 0.462, 22.953], [1.467, 5.714, 23.243], [3.031, 7.512, 20.687], [5.278, 2.211, 24.773], [6.719, 9.212, 23.246], [8.331, 0.399, 20.636], [5.605, 7.461, 22.956], [9.381, 3.961, 24.35], [8.087, 9.214, 24.722], [8.275, 7.541, 20.585], [2.879, 3.962, 22.762], [0.029, 5.712, 24.771], [3.176, 7.036, 16.048], [8.136, 0.509, 16.266], [7.414, 2.584, 15.938], [3.336, 10.137, 17.647], [7.556, 8.126, 15.842], [0.749, 9.134, 17.166], [3.808, 4.79, 14.432], [4.149, 9.126, 20.293], [7.016, 3.704, 12.903], [1.05, 8.222, 14.357], [3.866, 2.977, 16.617], [5.268, 7.268, 15.597], [6.941, 9.61, 17.505], [8.231, 6.445, 16.924], [10.318, 0.564, 16.373], [5.727, 2.081, 17.274], [7.218, 7.598, 18.83], [5.801, 5.733, 19.167], [1.839, 7.385, 19.04], [4.978, 0.318, 15.224], [9.458, 1.642, 13.394], [7.917, 9.664, 14.028], [1.075, 2.797, 9.887], [0.138, 5.938, 16.68]]}, "structure_after_r2SCAN": {"cell_angstrom": [10.5, 10.5, 30.0], "elements": "O O O O O O O O O Si O O Si Si O Si Si Si O O O O O O O Si O O O O O Si O O O O O O O O O O Si Si Si O Si O O O Si O O O Si Si O O Si Si Si O Si O Si Si O O Si O Si Si O Hf O O O O O O O Hf Hf O O O Hf Hf O Hf O O O Hf Hf O Hf O O O Hf O O O O O O Hf O O O O Hf O O Hf O Hf Hf O O O O Hf O Hf O O O O O Hf O Hf Hf O Hf Hf O Hf O Hf O O O O Y Ag O O Ag O O O Ag Y Y Y Y O O Y O Ag Ag Ag O O", "tags": "100100010010101110101101110110001101111000110010000000101110111110110000222121121221112121122211111112121211212221111122122112111222221221222122111111111111111111111111", "positions_angstrom": [[3.701, 2.751, 9.833], [7.977, 2.748, 6.854], [0.426, 9.484, 7.436], [2.784, 9.567, 12.612], [2.584, 2.646, 5.726], [4.185, 0.449, 6.187], [9.515, 9.741, 5.249], [1.504, 5.513, 9.789], [2.039, 4.202, 7.753], [7.746, 1.691, 8.049], [1.76, 8.586, 10.354], [6.371, 1.012, 7.592], [2.395, 1.812, 9.414], [0.568, 9.525, 5.81], [6.042, 1.338, 11.625], [5.445, 5.595, 9.526], [1.159, 4.184, 10.677], [9.56, 9.828, 8.224], [6.806, 9.757, 10.119], [1.297, 8.131, 5.312], [8.434, 6.019, 10.175], [4.337, 9.072, 10.558], [8.597, 4.931, 5.612], [10.34, 7.166, 11.357], [7.577, 1.844, 9.667], [3.92, 3.665, 11.19], [0.085, 3.268, 6.224], [8.484, 5.971, 12.779], [5.927, 5.895, 13.603], [8.351, 9.051, 7.468], [9.152, 0.88, 8.054], [5.559, 10.349, 6.845], [4.502, 2.998, 12.545], [10.269, 4.513, 11.435], [2.138, 6.81, 7.488], [2.518, 0.555, 10.411], [9.759, 9.284, 9.735], [6.304, 2.018, 14.21], [2.435, 4.119, 11.685], [9.245, 4.48, 8.196], [2.243, 1.184, 7.879], [7.773, 6.522, 7.563], [9.389, 5.898, 11.463], [1.339, 9.505, 13.44], [9.147, 3.828, 6.688], [1.614, 5.299, 5.43], [6.058, 2.524, 12.718], [8.038, 7.598, 5.227], [1.598, 0.23, 5.477], [6.657, 4.666, 8.823], [1.607, 3.85, 6.234], [4.051, 5.562, 8.746], [10.165, 6.702, 6.592], [6.602, 9.758, 5.706], [7.29, 0.679, 10.814], [1.216, 6.734, 6.153], [0.215, 9.509, 12.241], [7.92, 4.735, 14.982], [5.594, 8.811, 9.575], [2.69, 1.112, 6.309], [7.32, 5.081, 13.512], [1.067, 0.32, 14.297], [0.221, 8.645, 10.876], [5.881, 7.183, 9.649], [2.881, 9.585, 10.978], [8.066, 5.465, 8.744], [4.993, 4.857, 10.902], [8.43, 0.42, 11.904], [8.619, 6.443, 6.191], [5.19, 9.317, 8.077], [2.451, 5.576, 8.501], [8.099, 9.102, 5.856], [5.843, 3.962, 22.504], [4.374, 7.462, 23.891], [3.078, 2.215, 24.266], [4.376, 5.893, 20.132], [5.52, 9.212, 24.316], [7.422, 3.835, 18.432], [2.394, 3.858, 15.253], [8.373, 3.963, 22.314], [4.488, 1.901, 20.108], [6.96, 5.712, 22.794], [1.709, 2.215, 22.791], [2.014, 2.286, 20.65], [9.726, 5.668, 20.352], [2.023, 4.054, 18.62], [1.71, 9.214, 22.789], [0.653, 5.705, 18.973], [0.271, 2.212, 24.318], [3.416, 0.258, 20.288], [7.246, 5.711, 20.568], [3.079, 9.217, 24.263], [3.077, 5.718, 24.265], [4.373, 0.462, 23.894], [8.619, 3.946, 20.145], [4.762, 3.892, 18.659], [3.367, 3.988, 20.1], [7.204, 0.567, 18.783], [9.718, 2.207, 20.379], [1.2, 2.033, 17.071], [1.636, 7.438, 16.166], [3.123, 7.464, 22.306], [9.994, 7.443, 18.574], [5.518, 5.711, 24.316], [1.905, 9.132, 20.672], [8.328, 5.715, 24.27], [7.208, 2.338, 20.67], [6.064, 2.308, 18.913], [0.593, 3.964, 22.504], [7.306, 9.191, 20.725], [0.594, 7.464, 22.503], [0.272, 9.214, 24.316], [9.624, 7.463, 23.896], [2.112, 0.379, 18.802], [10.04, 0.424, 18.557], [0.782, 3.774, 16.241], [5.026, 9.335, 16.148], [0.674, 9.178, 18.948], [4.372, 3.961, 23.894], [8.374, 0.464, 22.312], [6.254, 6.081, 16.604], [8.33, 2.215, 24.271], [8.375, 7.462, 22.312], [0.768, 2.168, 19.057], [1.904, 5.72, 20.629], [6.961, 2.214, 22.796], [10.091, 3.914, 18.428], [9.752, 9.199, 20.38], [9.863, 2.758, 15.289], [3.123, 0.464, 22.308], [5.845, 0.464, 22.504], [9.626, 0.462, 23.895], [0.595, 0.464, 22.5], [1.708, 5.715, 22.79], [3.248, 7.492, 20.209], [5.52, 2.212, 24.321], [6.961, 9.213, 22.794], [8.556, 0.386, 20.222], [5.847, 7.462, 22.503], [9.623, 3.963, 23.898], [8.329, 9.216, 24.269], [8.473, 7.544, 20.146], [3.121, 3.964, 22.31], [0.27, 5.714, 24.319], [3.405, 6.881, 15.842], [8.27, 0.54, 16.016], [7.598, 2.634, 15.88], [3.389, 10.371, 17.065], [7.636, 8.215, 15.426], [0.941, 9.203, 16.878], [4.053, 4.818, 14.268], [4.367, 9.097, 19.784], [7.126, 3.748, 12.544], [1.255, 8.149, 14.332], [3.978, 2.725, 16.223], [5.388, 7.356, 15.184], [6.928, 9.708, 17.112], [8.359, 6.561, 16.504], [10.433, 0.551, 16.122], [5.794, 1.807, 16.965], [7.427, 7.621, 18.373], [6.005, 5.697, 18.703], [2.063, 7.376, 18.507], [4.977, 0.369, 14.66], [9.575, 1.723, 13.255], [8.06, 9.65, 13.73], [1.116, 2.752, 9.875], [0.408, 5.844, 16.602]]}, "run_times": ["melt and quench of 2 cells with the learned potential PET-MAD, 64 runs (168 atoms): 2,908 to 5,626 s each on 4 vCPUs (AMD EPYC, Intel Xeon).", "r²SCAN relaxation, 120 runs (168 atoms): 112 to 866 s each on 16 vCPUs (AMD EPYC, Intel Xeon).", "HSE06 single point, 4 runs (168 atoms): 666 to 1,757 s each on 16 vCPUs (AMD EPYC, Intel Xeon)."]}